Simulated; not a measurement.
{"formula": "LaSc3", "space_group": "P-6m2", "property": "plasma frequency and Fermi velocity", "method": {"name": "r²SCAN", "program": "The DFT code and BoltzTraP2 26.3.1", "known_error": "In our tests on 28 metals, its plasma frequencies missed the measured ones by 13% in the median and were mostly too high, most of all in the magnets Fe and FeSn, at 1.7 and 2.6 times the measured."}, "notes": ["BoltzTraP2 interpolated the bands from 560 irreducible k-points. The sums over the Fermi surface are at 300 K, without spin–orbit coupling. The plasma frequency is Drude's, unscreened. All electrons are taken to have one mean free path λ, which isn't calculated. Correlations that make electrons heavier are left out.", "These are the figures of the magnetic order that is given, and can change much with that order.", "The remaining notes are on the crystal's structure and ground state.", "r²SCAN can give a metal moments that are too large, or that the real one lacks, and can choose the wrong order."], "structure": {"cell": {"a": 3.412, "c": 11.015}, "sites": [["La", "1a", 0, 0, 0], ["Sc", "1b", 0, 0, 0.5], ["Sc", "2h", "1/3", "2/3", 0.2694]], "relaxed_in": "r²SCAN", "starting_structure": "a calculated one from the Alexandria database"}, "values": {"plasma_frequency_eV": 2.55, "rms_fermi_velocity_1e5_m_per_s": 2.51, "resistivity_times_mean_free_path_1e-16_ohm_m2": 21.4, "lowest_plasma_frequency_eV": 1.29, "highest_plasma_frequency_eV": 2.99, "resistivity_times_mean_free_path_along_best_axis_1e-16_ohm_m2": 16.0, "resistivity_times_mean_free_path_along_worst_axis_1e-16_ohm_m2": 65.5}, "ground_state": {"method": "r²SCAN", "program": "dft", "energy_above_hull_meV_per_atom": 87, "magnetic_order": "antiferromagnetic"}, "notes_on_the_results": {"notes": ["The plasma frequency is 2.99 eV in the ab plane and 1.29 along c, with a root mean square of 2.55. On their own k-mesh, these sums have 1.10 states per eV and atom at the Fermi level.", "The resistivity times λ is 16.0 × 10⁻¹⁶ Ω m² in the ab plane and 65.5 along c, with a harmonic mean of 21.4."]}, "run_times": {"this_property": ["r²SCAN single point with band energies, 7 runs (8 atoms, 1,200 k-points, spin-polarised): from 41 s (bands at 80 k-points) to 72 s (bands at 320 k-points) on 16 vCPUs (AMD EPYC), summing to 7.0 min.", "BoltzTraP2, band interpolation and Boltzmann transport, 4 runs (8 atoms, 22 bands): from 6 s (48 irreducible k-points) to 12 s (560 irreducible k-points) on 4 vCPUs (AMD EPYC), summing to 30 s.", "Together these used 1.9 vCPU-hours."]}}